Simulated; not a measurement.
{"material": "amorphous Ge₂₄As₂₀Te₅₆", "nominal_atomic_percent": {"As": 20.0, "Ge": 24.0, "Te": 56.0}, "how_its_cells_were_made": "A learned potential (a NEP) cooled 6 melts of about 100 atoms (starting temperature 1200 K) at 0.7 K/ps, under 0.3 GPa, and another, PET-MAD, annealed them. VASP, in r²SCAN+rVV10 without spin, then relaxed each glass's atoms and volume at 0 K. The melts were cooled under a load, which was chosen to bring six trial glasses near their measured densities. So fast a quench leaves more disorder than a real glass has, and the composition may really crystallise or unmix.", "cells": 6, "density": {"method": "The volume that VASP's r²SCAN+rVV10 gave after the learned potential's quench.", "known_error": "It was about 4% under the measured density in 32 chalcogenide glasses and films.", "g_per_cm3": 5.26}, "thermal_conductivity": {"method": "Calculated by the harmonic theory of Allen and Feldman, in r²SCAN+rVV10 without spin, by our plane-wave PAW DFT code. That relaxed each cell's atoms again at its volume, to 0.003 eV/Å, and found its force constants by perturbation theory, at 300 eV and Γ. They were interpolated to 4×4×4 wavevectors, with the long-ranged forces of the Born charges. Those forces are left out in cells 2 and 6, where the filled and empty levels at that k-point, which may be a defect's, lie within 0.5 eV, and the levels there are smeared by 0.05 eV. A mode's diffusivity sums its couplings to the others by the heat flux, and we gave that sum's delta function a Gaussian's standard deviation of 0.3 to 0.32 meV, which is four spacings of the lower half of the modes. The modes have Bose–Einstein statistics, and the structure is frozen at every temperature. Anharmonicity, the long free paths of sound waves, any electrons' heat and a film's interfaces are left out.", "known_error": "It usually reads low, and it failed its check on changes. For about 35 chalcogenide glasses and films at room temperature, it gave a median of about 0.75 of the measured value, and 0.6 to 1.15 for eight in ten. Most bulk selenides read about 0.7, as did Ge₂Sb₂Te₅, the best-measured film, while one laboratory's films and two Te-rich glasses mostly read high. It followed the changes among bulk Ge–Ga–Se glasses, but among like tellurides it did worse than assuming none. Other temperatures are unchecked, and many such glasses soften or crystallise below 600 K.", "numerical_tests": "In tests on about ten chalcogenide cells, another k-point moved the value at 300 K by up to 4%, and the recommended 500 eV by about 1% at most. Leaving out the Born charges' forces lowered it by 2 to 6%. VASP's force constants, with our own sum, gave 7% more in one cell. Twice the atoms moved GeSe₂'s by −1 ± 3%.", "at_300_k_w_per_m_k": 0.128, "its_standard_error_over_the_cells": 0.002, "by_cell_at_300_k_w_per_m_k": {"1": 0.121, "2": 0.134, "3": 0.124, "4": 0.132, "5": 0.122, "6": 0.133}, "thermal_diffusivity_at_300_k_mm2_per_s": 0.105, "by_temperature_w_per_m_k": {"100 K": 0.12, "150 K": 0.124, "200 K": 0.126, "250 K": 0.127, "300 K": 0.128, "400 K": 0.128, "500 K": 0.128, "600 K": 0.129}}, "minimum_thermal_conductivity": {"method": "Cahill and Pohl's formula, for comparison, with the speeds of sound from Voigt's averages of VASP's r²SCAN+rVV10 elastic constants. For those a learned potential proposed how the ions follow a strain.", "known_error": "It reads high. For about 35 chalcogenides, the value at 300 K was a median 1.3 times the measured one, and 1.1 to 2.1 for eight in ten. Such cells' Young's moduli average about 14% under the measured ones, so the speeds are probably a little low.", "longitudinal_and_transverse_speeds_km_per_s": [2.3, 1.24], "at_300_k_w_per_m_k": 0.26, "at_high_temperature_w_per_m_k": 0.26}, "thermodynamics": {"method": "Our harmonic sums over the same r²SCAN+rVV10 modes of our DFT code, at constant volume.", "known_error": "They weren't checked against measurements. They leave out anharmonicity, expansion, the glass transition and the configurational entropy.", "heat_capacity_j_per_g_k": {"100 K": 0.184, "150 K": 0.21, "200 K": 0.222, "250 K": 0.228, "300 K": 0.232, "400 K": 0.235, "500 K": 0.237, "600 K": 0.238}, "vibrational_entropy_at_300_k_j_per_k_and_mole_of_atoms": 45.4, "zero_point_energy_mev_per_atom": 22.0}, "vibrations": {"method": "Our sums over the same harmonic r²SCAN+rVV10 modes and Allen–Feldman diffusivities of our DFT code, with the cells pooled. A participation ratio is 1 where all atoms share a mode's energy equally.", "known_error": "They weren't checked against measurements. In four cells of various glasses, VASP's wavenumbers agreed within about 5 cm⁻¹ (root mean square). So small a cell describes the lowest band poorly, and overstates a localised mode's participation ratio.", "columns": ["per cent of the modes", "their mean diffusivity in mm²/s", "per cent of the conductivity at 300 K", "their mean participation ratio at Γ", "per cent of the infrared intensity at Γ, by the Born charges of cells 1, 3, 4 and 5"], "by_wavenumber_per_cm": {"0 to 20": [2.8, 0.48, 13.2, 0.32, 0.5], "20 to 40": [10.8, 0.258, 27.4, 0.41, 3.4], "40 to 60": [14.6, 0.181, 26.0, 0.42, 6.8], "60 to 80": [14.4, 0.13, 18.3, 0.43, 8.2], "80 to 100": [9.8, 0.076, 7.3, 0.36, 7.4], "100 to 120": [4.4, 0.027, 1.1, 0.17, 7.1], "120 to 140": [5.2, 0.023, 1.1, 0.14, 8.9], "140 to 160": [4.9, 0.015, 0.7, 0.09, 7.7], "160 to 180": [5.5, 0.014, 0.7, 0.09, 9.5], "180 to 200": [7.6, 0.019, 1.3, 0.11, 13.6], "200 to 220": [8.5, 0.02, 1.5, 0.12, 11.8], "220 to 240": [7.5, 0.016, 1.1, 0.1, 10.6], "240 to 260": [3.0, 0.007, 0.2, 0.06, 3.1], "260 to 280": [1.1, 0.003, 0.0, 0.03, 1.4]}}, "dielectric_response": {"method": "Perturbation theory in r²SCAN+rVV10 by our DFT code, on one shifted k-point, with the ions' part from the harmonic modes at Γ. One soft mode can dominate that part in a cell, so these are medians over cells 1, 3, 4 and 5.", "known_error": "These weren't checked against measurements, and defect levels in a quenched cell's gap can inflate them. In 99 chalcogenide cells the electronic constant was a median 6% above that of a method in VASP, and the static one 9%. In cells 1, 3, 4 and 5, the program warned that the k-points may be too few for this response.", "electronic_dielectric_constant": 15.6, "static_dielectric_constant": 24.0, "mean_born_charges_e": {"As": 0.25, "Ge": 2.01, "Te": -0.95}}, "run_times": ["r²SCAN+rVV10 relaxation, perturbation theory with a field and Allen–Feldman sums in our DFT code, 4 runs (100 atoms): 2,675 to 3,111 s each on 16 vCPUs (AMD EPYC).", "r²SCAN+rVV10 relaxation, perturbation theory and Allen–Feldman sums in our DFT code, 2 runs (100 atoms): 2,710 to 3,147 s each on 16 vCPUs (AMD EPYC)."]}